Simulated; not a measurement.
{"formula": "Lu5Rh3", "space_group": "P6_3/mcm", "property": "magnetic ground state among collinear orders", "method": {"name": "r²SCAN", "program": "dft", "known_error": "On metals with no moment on V to Ni or in an f shell in our tests, it told rightly whether a magnet has a net moment or is an antiferromagnet in 4 of 7, gave moments to 7 of 18 that have no magnetic order, and made weak magnets' moments several times too large. Its competing phases and elements may have used any of our builds. Put on one zero, their energies agreed within 0.13 meV per atom in nine of ten, but about one magnetic run in fifty ended in another state."}, "notes": ["The moments are spins alone, and a site's is that within a sphere whose radius is about 0.4 of its atom's shortest bond.", "The polarisation is averaged over about 0.1 eV.", "A real form can lie above another if it is made at high pressure or temperature. DFT can also misrank two forms, as r²SCAN puts rutile above anatase, and hcp Co above bcc."], "caution": "Some of these results are doubtful; see the notes after them.", "values": {"magnetic_order": "ferromagnetic", "kind_of_order_is_decided_in_this_method": false, "net_moment_μB_per_formula_unit": 0.56, "magnetisation_T": 0.038, "site_moments_μB": {"Rh": 0.03}, "spin_polarisation_at_fermi_level_percent": 10, "list_of_orders": [{"order": "parallel spins", "energy_meV_per_magnetic_atom": 0}, {"order": "no moments", "energy_meV_per_magnetic_atom": 2.7}]}, "structure": {"cell": {"a": 8.081, "c": 6.078}, "sites": [["Lu", "4d", "1/3", "2/3", 0], ["Lu", "6g", 0.2518, 0, 0.25], ["Rh", "6g", 0.6018, 0, 0.25]], "relaxed_in": "r²SCAN", "starting_structure": "a calculated one from the Materials Project"}, "ground_state": {"method": "r²SCAN", "program": "dft", "energy_above_hull_meV_per_atom": 26}, "notes_on_the_results": {"notes": ["By their coarse meshes of k-points, the list's energies can be several meV off.", "The crystal lies 26 meV per atom above another structure of this formula, one built by analogy in space group P4/ncc.", "The magnetic order is undecided, since the lowest states are too close to rank with confidence. One of them has no moments, and the values are for another. DFT often gives a metal weak moments that the real one lacks, so this one's may not be real.", "This is the lowest state found from eight collinear starts. The list's distances and energies, per Lu or Rh atom, are from rougher runs with fewer k-points, on the structure relaxed from parallel spins. With the two compared states relaxed and with the full k-points, the best other state lies 1.3 meV per Lu or Rh atom higher."]}}